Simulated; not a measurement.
{"material": "Pb(001) on RuB₂(110) (ruthenium diboride structure)", "family": "metal films on borides", "design": {"metal": "Pb(001)", "substrate": "RuB2(110)"}, "interface": "Pb(001) on RuB₂(110) (ruthenium diboride structure)", "metal_structure": "fcc", "model": "A clean film on a clean face, at 0 K. It is strained to a common cell with at least six of its atoms to a layer, and never to a smaller one or a multiple of that, even where the two lattices match, so it usually meets the face at many different sites. The work of adhesion is the work to part them, or twice the metal's surface energy if that is less. The contact angle follows from it by the Young–Dupré equation.", "method": "r²SCAN+rVV10 with PAW at 450 eV, in the DFT code. The learned potential PET-MAD searched for the face's reconstruction and the film's placing, and DFT relaxed the lowest that it found, with the ceramic's lower half held and the film's outer layers rigid. There is no dipole correction. Each material's crystal and surface energy, and an insulator's band edges, were calculated once beforehand, and aren't among this design's timed runs.", "check_against_measurements": {"summary": "The work of adhesion was compared with published wetting, mostly read at second hand (Samsonov 1973, Passerone 2006 and 2007, and others). Nearly all is of liquid drops, whose works were divided by 0.78, the median ratio of the liquids' measured tensions to the calculated surface energies. On 18 pairs, changes were 1.21 J/m² off, against 1.36 for predicting none. All 18 were calculated to wet fully, though 13 were measured at over 90°, perhaps on oxidised faces. Each value is then twice the metal's surface energy, whatever the substrate. With one disputed pair, Cu on TiB₂, the method is no better than predicting no change. The height is unchecked. Those pairs are all on TiB₂, ZrB₂ and HfB₂, so the other borides are unchecked, as are films of Sb, Bi and compounds.", "properties": {"work of adhesion": {"bar": "missed, with an error in a change of 1.21 J/m² where at most 0.45 was allowed, and 55% of signs right where 80% were needed", "least_change_taken_as_resolved": "1.3 J/m²"}}}, "known_limit": "The work to part is the strained film's, while the metal's surface energy is the unstrained one. The contact angle, the cap on the work of adhesion and any interface energy therefore mix the two, and may be biased where the strain changes the film's area by over 5%, as it does in this cell. The size of that bias wasn't calculated.", "work_of_adhesion_J_per_m2": 0.93, "work_to_part_J_per_m2": 1.53, "work_to_part_before_sides_relax_J_per_m2": 1.65, "work_to_part_by_PET_MAD_J_per_m2": 1.14, "given_back_as_sides_relax_J_per_m2": {"film": 0.07, "ceramic": 0.05}, "contact_angle_degrees": 0, "metal_surface_energy_J_per_m2": 0.47, "ceramic_surface_energy_mean_of_both_faces_J_per_m2": 2.53, "first_layer_above_highest_ceramic_atom_angstrom": 2.23, "first_layer_to_nearest_ceramic_atom": {"Pb–B": {"least_angstrom": 2.46, "mean_angstrom": 2.69, "film_atoms": 10, "film_atoms_near_the_least": 8, "near_means_within_angstrom": 0.35}, "Pb–Ru": {"least_angstrom": 2.83, "mean_angstrom": 3.0, "film_atoms": 10, "film_atoms_near_the_least": 8, "near_means_within_angstrom": 0.35}}, "in_the_top_angstrom_of_a_cell_of_the_bare_face": "4 B and 2 Ru", "area_angstrom2": 131.9, "film_principal_strains": [0.0431, 0.0302], "angle_as_laid_between_film_shortest_in_plane_bond_and_face_shortest_repeat_degrees": 26.9, "k_mesh": [3, 2, 1], "crystals": ["RuB₂ is indexed in Pmmn, with a = 2.862 Å, b = 4.634 Å, c = 4.035 Å, as DFT relaxed it. It started from the Crystallography Open Database's entry 1510818, which PET-MAD relaxed first."], "structure_relaxed_by_PET_MAD": {"cell_angstrom": [[0.0, 8.07, 0.0], [-16.341, 0.0, 0.0], [0.0, 0.0, 28.701]], "elements": ["B", "B", "B", "B", "B", "B", "B", "B", "B", "B", "B", "B", "Ru", "Ru", "Ru", "Ru", "Ru", "Ru", "Ru", "Ru", "Ru", "Ru", "Ru", "Ru", "B", "B", "B", "B", "B", "B", "B", "B", "B", "B", "B", "B", "B", "B", "B", "B", "B", "B", "B", "B", "B", "B", "B", "B", "Ru", "Ru", "Ru", "Ru", "Ru", "Ru", "Ru", "Ru", "Ru", "Ru", "Ru", "Ru", "B", "B", "B", "B", "B", "B", "B", "B", "B", "B", "B", "B", "B", "B", "B", "B", "B", "B", "B", "B", "B", "B", "B", "B", "Ru", "Ru", "Ru", "Ru", "Ru", "Ru", "Ru", "Ru", "Ru", "Ru", "Ru", "Ru", "B", "B", "B", "B", "B", "B", "B", "B", "B", "B", "B", "B", "B", "B", "B", "B", "B", "B", "B", "B", "B", "B", "B", "B", "Ru", "Ru", "Ru", "Ru", "Ru", "Ru", "Ru", "Ru", "Ru", "Ru", "Ru", "Ru", "B", "B", "B", "B", "B", "B", "B", "B", "B", "B", "B", "B", "Pb", "Pb", "Pb", "Pb", "Pb", "Pb", "Pb", "Pb", "Pb", "Pb", "Pb", "Pb", "Pb", "Pb", "Pb", "Pb", "Pb", "Pb", "Pb", "Pb", "Pb", "Pb", "Pb", "Pb", "Pb", "Pb", "Pb", "Pb", "Pb", "Pb", "Pb", "Pb", "Pb", "Pb", "Pb", "Pb", "Pb", "Pb", "Pb", "Pb"], "positions_angstrom": [[-1.672, 1.442, 5.5], [-7.119, 1.442, 5.5], [-12.566, 1.442, 5.5], [-1.672, 5.476, 5.5], [-7.119, 5.476, 5.5], [-12.566, 5.476, 5.5], [-4.396, 2.594, 5.5], [-9.843, 2.594, 5.5], [-15.29, 2.594, 5.5], [-4.396, 6.629, 5.5], [-9.843, 6.629, 5.5], [-15.29, 6.629, 5.5], [-2.494, 3.421, 5.904], [-7.941, 3.421, 5.904], [-13.388, 3.421, 5.904], [-2.494, 7.456, 5.904], [-7.941, 7.456, 5.904], [-13.388, 7.456, 5.904], [-5.218, 0.614, 5.906], [-10.665, 0.614, 5.906], [-16.112, 0.614, 5.906], [-5.218, 4.649, 5.906], [-10.665, 4.649, 5.906], [-16.112, 4.649, 5.906], [-0.543, 2.594, 6.182], [-5.989, 2.594, 6.182], [-11.436, 2.594, 6.182], [-0.543, 6.629, 6.182], [-5.989, 6.629, 6.182], [-11.436, 6.629, 6.182], [-3.267, 1.442, 6.18], [-8.714, 1.442, 6.18], [-14.16, 1.442, 6.18], [-3.267, 5.477, 6.18], [-8.714, 5.477, 6.18], [-14.16, 5.477, 6.18], [-0.165, 1.465, 7.791], [-5.612, 1.465, 7.791], [-11.058, 1.465, 7.791], [-0.165, 5.5, 7.791], [-5.612, 5.5, 7.791], [-11.058, 5.5, 7.791], [-2.888, 2.57, 7.791], [-8.335, 2.57, 7.791], [-13.782, 2.57, 7.791], [-2.888, 6.604, 7.791], [-8.335, 6.604, 7.791], [-13.782, 6.604, 7.791], [-0.932, 3.426, 8.297], [-6.379, 3.426, 8.297], [-11.826, 3.426, 8.297], [-0.932, 7.46, 8.297], [-6.379, 7.46, 8.297], [-11.826, 7.46, 8.297], [-3.655, 0.609, 8.296], [-9.101, 0.609, 8.296], [-14.548, 0.609, 8.296], [-3.655, 4.644, 8.296], [-9.101, 4.644, 8.296], [-14.548, 4.644, 8.296], [-4.43, 2.572, 8.753], [-9.877, 2.572, 8.753], [-15.324, 2.572, 8.753], [-4.43, 6.607, 8.753], [-9.877, 6.607, 8.753], [-15.324, 6.607, 8.753], [-1.707, 1.463, 8.753], [-7.154, 1.463, 8.753], [-12.6, 1.463, 8.753], [-1.707, 5.498, 8.753], [-7.154, 5.498, 8.753], [-12.6, 5.498, 8.753], [-4.096, 1.462, 10.233], [-9.543, 1.461, 10.229], [-14.992, 1.465, 10.231], [-4.098, 5.496, 10.23], [-9.544, 5.493, 10.23], [-14.989, 5.502, 10.232], [-1.374, 2.572, 10.235], [-6.819, 2.571, 10.23], [-12.267, 2.568, 10.23], [-1.374, 6.607, 10.229], [-6.82, 6.605, 10.232], [-12.268, 6.603, 10.233], [-4.868, 3.42, 10.696], [-10.317, 3.416, 10.692], [-15.764, 3.422, 10.7], [-4.868, 7.453, 10.693], [-10.318, 7.448, 10.691], [-15.762, 7.458, 10.696], [-2.15, 0.614, 10.694], [-7.595, 0.612, 10.683], [-13.047, 0.609, 10.687], [-2.154, 4.649, 10.687], [-7.595, 4.643, 10.691], [-13.046, 4.646, 10.69], [-2.923, 2.566, 11.201], [-8.372, 2.57, 11.196], [-13.816, 2.565, 11.189], [-2.924, 6.604, 11.188], [-8.368, 6.601, 11.195], [-13.819, 6.602, 11.202], [-0.202, 1.464, 11.196], [-5.649, 1.456, 11.194], [-11.09, 1.46, 11.187], [-0.2, 5.507, 11.185], [-5.647, 5.498, 11.197], [-11.093, 5.489, 11.194], [-2.565, 1.449, 12.778], [-8.019, 1.448, 12.714], [-13.458, 1.427, 12.758], [-2.575, 5.486, 12.751], [-8.013, 5.471, 12.744], [-13.469, 5.47, 12.767], [-5.297, 2.573, 12.718], [-10.731, 2.56, 12.755], [-16.18, 2.586, 12.761], [-5.298, 6.613, 12.751], [-10.726, 6.596, 12.756], [-16.179, 6.612, 12.76], [-3.358, 3.424, 13.167], [-8.79, 3.401, 13.164], [-14.224, 3.401, 13.13], [-3.351, 7.445, 13.161], [-8.794, 7.443, 13.122], [-14.23, 7.448, 13.159], [-0.62, 0.608, 13.143], [-6.071, 0.616, 13.127], [-11.531, 0.583, 13.123], [-0.643, 4.649, 13.106], [-6.067, 4.632, 13.15], [-11.527, 4.634, 13.126], [-1.428, 2.597, 13.496], [-6.881, 2.584, 13.506], [-12.317, 2.574, 13.475], [-1.436, 6.639, 13.472], [-6.882, 6.627, 13.479], [-12.32, 6.609, 13.485], [-4.155, 1.418, 13.481], [-9.612, 1.41, 13.486], [-15.05, 1.432, 13.474], [-4.169, 5.459, 13.481], [-9.592, 5.468, 13.5], [-15.052, 5.457, 13.51], [-8.327, 9.61, 15.727], [-6.947, 6.106, 15.907], [-5.098, 11.042, 15.66], [-11.854, 8.002, 15.919], [-10.227, 12.614, 15.865], [-16.715, 9.297, 15.973], [-14.955, 6.216, 15.94], [-13.48, 11.127, 15.957], [-20.031, 7.675, 15.989], [-18.208, 12.383, 15.755], [-7.653, 11.83, 18.331], [-6.092, 8.531, 18.289], [-4.422, 5.302, 18.255], [-10.864, 10.238, 18.262], [-9.401, 7.001, 18.204], [-15.889, 11.787, 18.325], [-14.236, 8.638, 18.248], [-12.611, 5.402, 18.265], [-19.168, 10.09, 18.276], [-17.504, 6.911, 18.191], [-8.514, 9.39, 20.724], [-6.88, 6.162, 20.724], [-5.246, 11.004, 20.724], [-11.782, 7.776, 20.724], [-10.148, 12.618, 20.724], [-16.685, 9.39, 20.724], [-15.05, 6.162, 20.724], [-13.416, 11.004, 20.724], [-19.953, 7.776, 20.724], [-18.319, 12.618, 20.724], [-7.697, 11.811, 23.201], [-6.063, 8.583, 23.201], [-4.429, 5.355, 23.201], [-10.965, 10.197, 23.201], [-9.331, 6.969, 23.201], [-15.868, 11.811, 23.201], [-14.234, 8.583, 23.201], [-12.599, 5.355, 23.201], [-19.136, 10.197, 23.201], [-17.502, 6.969, 23.201]]}, "structure_relaxed_by_DFT": {"cell_angstrom": [[0.0, 8.07, 0.0], [-16.341, 0.0, 0.0], [0.0, 0.0, 28.701]], "elements": ["B", "B", "B", "B", "B", "B", "B", "B", "B", "B", "B", "B", "Ru", "Ru", "Ru", "Ru", "Ru", "Ru", "Ru", "Ru", "Ru", "Ru", "Ru", "Ru", "B", "B", "B", "B", "B", "B", "B", "B", "B", "B", "B", "B", "B", "B", "B", "B", "B", "B", "B", "B", "B", "B", "B", "B", "Ru", "Ru", "Ru", "Ru", "Ru", "Ru", "Ru", "Ru", "Ru", "Ru", "Ru", "Ru", "B", "B", "B", "B", "B", "B", "B", "B", "B", "B", "B", "B", "B", "B", "B", "B", "B", "B", "B", "B", "B", "B", "B", "B", "Ru", "Ru", "Ru", "Ru", "Ru", "Ru", "Ru", "Ru", "Ru", "Ru", "Ru", "Ru", "B", "B", "B", "B", "B", "B", "B", "B", "B", "B", "B", "B", "B", "B", "B", "B", "B", "B", "B", "B", "B", "B", "B", "B", "Ru", "Ru", "Ru", "Ru", "Ru", "Ru", "Ru", "Ru", "Ru", "Ru", "Ru", "Ru", "B", "B", "B", "B", "B", "B", "B", "B", "B", "B", "B", "B", "Pb", "Pb", "Pb", "Pb", "Pb", "Pb", "Pb", "Pb", "Pb", "Pb", "Pb", "Pb", "Pb", "Pb", "Pb", "Pb", "Pb", "Pb", "Pb", "Pb", "Pb", "Pb", "Pb", "Pb", "Pb", "Pb", "Pb", "Pb", "Pb", "Pb", "Pb", "Pb", "Pb", "Pb", "Pb", "Pb", "Pb", "Pb", "Pb", "Pb"], "positions_angstrom": [[-1.672, 1.442, 5.5], [-7.119, 1.442, 5.5], [-12.566, 1.442, 5.5], [-1.672, 5.476, 5.5], [-7.119, 5.476, 5.5], [-12.566, 5.476, 5.5], [-4.396, 2.594, 5.5], [-9.843, 2.594, 5.5], [-15.29, 2.594, 5.5], [-4.396, 6.629, 5.5], [-9.843, 6.629, 5.5], [-15.29, 6.629, 5.5], [-2.494, 3.421, 5.904], [-7.941, 3.421, 5.904], [-13.388, 3.421, 5.904], [-2.494, 7.456, 5.904], [-7.941, 7.456, 5.904], [-13.388, 7.456, 5.904], [-5.218, 0.614, 5.906], [-10.665, 0.614, 5.906], [-16.112, 0.614, 5.906], [-5.218, 4.649, 5.906], [-10.665, 4.649, 5.906], [-16.112, 4.649, 5.906], [-0.543, 2.594, 6.182], [-5.989, 2.594, 6.182], [-11.436, 2.594, 6.182], [-0.543, 6.629, 6.182], [-5.989, 6.629, 6.182], [-11.436, 6.629, 6.182], [-3.267, 1.442, 6.18], [-8.714, 1.442, 6.18], [-14.16, 1.442, 6.18], [-3.267, 5.477, 6.18], [-8.714, 5.477, 6.18], [-14.16, 5.477, 6.18], [-0.165, 1.465, 7.791], [-5.612, 1.465, 7.791], [-11.058, 1.465, 7.791], [-0.165, 5.5, 7.791], [-5.612, 5.5, 7.791], [-11.058, 5.5, 7.791], [-2.888, 2.57, 7.791], [-8.335, 2.57, 7.791], [-13.782, 2.57, 7.791], [-2.888, 6.604, 7.791], [-8.335, 6.604, 7.791], [-13.782, 6.604, 7.791], [-0.932, 3.426, 8.297], [-6.379, 3.426, 8.297], [-11.826, 3.426, 8.297], [-0.932, 7.46, 8.297], [-6.379, 7.46, 8.297], [-11.826, 7.46, 8.297], [-3.655, 0.609, 8.296], [-9.101, 0.609, 8.296], [-14.548, 0.609, 8.296], [-3.655, 4.644, 8.296], [-9.101, 4.644, 8.296], [-14.548, 4.644, 8.296], [-4.43, 2.572, 8.753], [-9.877, 2.572, 8.753], [-15.324, 2.572, 8.753], [-4.43, 6.607, 8.753], [-9.877, 6.607, 8.753], [-15.324, 6.607, 8.753], [-1.707, 1.463, 8.753], [-7.154, 1.463, 8.753], [-12.6, 1.463, 8.753], [-1.707, 5.498, 8.753], [-7.154, 5.498, 8.753], [-12.6, 5.498, 8.753], [-4.094, 1.469, 10.231], [-9.541, 1.468, 10.229], [-14.987, 1.471, 10.23], [-4.099, 5.502, 10.231], [-9.538, 5.504, 10.232], [-14.983, 5.506, 10.232], [-1.373, 2.565, 10.234], [-6.816, 2.564, 10.224], [-12.262, 2.564, 10.232], [-1.372, 6.6, 10.23], [-6.817, 6.598, 10.231], [-12.263, 6.597, 10.234], [-4.872, 3.429, 10.698], [-10.32, 3.425, 10.695], [-15.767, 3.429, 10.702], [-4.871, 7.459, 10.702], [-10.32, 7.46, 10.704], [-15.767, 7.465, 10.698], [-2.152, 0.608, 10.712], [-7.598, 0.605, 10.685], [-13.043, 0.604, 10.699], [-2.159, 4.641, 10.697], [-7.59, 4.641, 10.708], [-13.042, 4.641, 10.706], [-2.916, 2.564, 11.201], [-8.364, 2.569, 11.182], [-13.807, 2.562, 11.191], [-2.918, 6.599, 11.184], [-8.36, 6.602, 11.197], [-13.809, 6.602, 11.202], [-0.193, 1.47, 11.192], [-5.643, 1.459, 11.187], [-11.083, 1.472, 11.19], [-0.194, 5.51, 11.182], [-5.641, 5.505, 11.205], [-11.081, 5.497, 11.195], [-2.549, 1.465, 12.778], [-7.995, 1.458, 12.7], [-13.446, 1.439, 12.759], [-2.551, 5.485, 12.746], [-7.989, 5.488, 12.758], [-13.445, 5.475, 12.771], [-5.282, 2.58, 12.7], [-10.718, 2.565, 12.778], [-16.18, 2.59, 12.752], [-5.283, 6.624, 12.77], [-10.709, 6.606, 12.757], [-16.156, 6.613, 12.762], [-3.341, 3.423, 13.131], [-8.758, 3.419, 13.096], [-14.214, 3.411, 13.106], [-3.315, 7.458, 13.119], [-8.759, 7.464, 13.094], [-14.203, 7.452, 13.127], [-0.59, 0.606, 13.108], [-6.04, 0.632, 13.104], [-11.505, 0.588, 13.095], [-0.593, 4.651, 13.086], [-6.034, 4.638, 13.14], [-11.491, 4.648, 13.115], [-1.396, 2.585, 13.59], [-6.853, 2.586, 13.548], [-12.293, 2.576, 13.52], [-1.403, 6.624, 13.489], [-6.852, 6.643, 13.541], [-12.291, 6.606, 13.529], [-4.136, 1.444, 13.551], [-9.57, 1.435, 13.528], [-15.025, 1.448, 13.507], [-4.13, 5.482, 13.506], [-9.552, 5.501, 13.539], [-15.024, 5.46, 13.55], [-8.299, 9.542, 15.709], [-6.954, 6.075, 15.935], [-5.075, 11.098, 15.6], [-11.781, 7.997, 15.862], [-10.188, 12.644, 15.812], [-16.702, 9.377, 15.889], [-14.873, 6.313, 15.909], [-13.506, 11.153, 15.895], [-19.957, 7.727, 15.916], [-18.205, 12.406, 15.662], [-7.652, 11.794, 18.279], [-6.081, 8.537, 18.212], [-4.419, 5.382, 18.165], [-10.821, 10.24, 18.123], [-9.395, 7.025, 18.193], [-15.88, 11.818, 18.253], [-14.162, 8.63, 18.164], [-12.6, 5.418, 18.209], [-19.125, 10.158, 18.218], [-17.455, 6.984, 18.116], [-8.498, 9.406, 20.554], [-6.864, 6.178, 20.554], [-5.23, 11.02, 20.554], [-11.766, 7.792, 20.554], [-10.132, 12.634, 20.554], [-16.668, 9.406, 20.554], [-15.034, 6.178, 20.554], [-13.4, 11.02, 20.554], [-19.936, 7.792, 20.554], [-18.302, 12.634, 20.554], [-7.681, 11.826, 23.031], [-6.047, 8.599, 23.031], [-4.413, 5.371, 23.031], [-10.949, 10.213, 23.031], [-9.315, 6.985, 23.031], [-15.851, 11.826, 23.031], [-14.217, 8.599, 23.031], [-12.583, 5.371, 23.031], [-19.119, 10.213, 23.031], [-17.485, 6.985, 23.031]]}, "work_of_adhesion_is_capped": "The calculated work to part is larger than the metal's own work of cohesion, so the work of adhesion is the latter. The work to part is the interface's, and a margin of under about 0.1 J/m² doesn't settle which would break first.", "run_times": ["search of a film's placings with PET-MAD (184 atoms): 67 s on 16 vCPUs (Intel Xeon).", "r²SCAN+rVV10 relaxation of a slab, 5 runs (40 to 184 atoms): 26 to 753 s each on 16 vCPUs (AMD EPYC, Intel Xeon)."]}